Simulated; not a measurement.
{"material": "amorphous SiO₂/largely crystalline HfO₂ with an oxide layer of Mo, at 3.6×10¹⁴ cations/cm²", "family": "thinner and thicker dipole layers between amorphous silica and largely crystalline hafnia", "design": {"dopant": "Mo", "codopant": null, "share": 50, "cations": 4}, "added_cations_1e14_per_cm2": {"Mo": 3.63}, "method": "Learned potentials made this structure. NEP89 quenched the two films, and PET-MAD relaxed them, and then, with every mass set to 25 u, melted the middle of the stack at 5000 K, held it at 3200 K for 4.5 ps, cooled it to 1400 K in 9 ps and then to 100 K, and relaxed it. r²SCAN at 500 eV (PAW, Γ point, dipole correction) then relaxed it for up to 12 steps, towards 0.12 eV/Å. Atoms tagged 0 stayed where the potentials put them, and those tagged 2 moved as one body. The undoped stacks' and crystalline oxides' values were calculated beforehand in the DFT code, with the same PAW files. A threshold shift is the vacuum step of a blank, which is the same stack with a layer of HfO₂, less this stack's. The blank's layer has as many cations as this one. What HSE06 adds to the blank is taken from a blank with eight. No cell was tested for whether bonds still join the silica to the hafnia.", "check_against_measurements": "At this dose the method failed its check. With La, Al and Y, mean shifts from the blank were 0.165 V off, where predicting no shift gives 0.166, though the three came out in the measured order. From the stack with no layer, which wasn't the check's zero, they were 0.05 V off. The measured values were interpolated or scaled from other doses, and the other elements and quantities are unchecked at this one. No measured shift was compared for Mo.", "limits": "There is no silicon channel, gate metal or fixed charge, and the layer was put at the interface by hand. The potentials have no explicit long-range electrostatics. PET-MAD's energies favour large dipoles more than r²SCAN's do, so it probably exaggerates differences between layers. The slab's free faces can set its gap. The melt's height is fixed by an assumed volume for each oxide, which the added thickness mostly repeats.", "note": "This is one small glass. Its step scatters from glass to glass by 0.6 to 1.2 V, depending on the layer, so only the mean of many is a prediction. A state's shares are as the DFT code divides it among the atoms, and another division would give other shares.", "zero_of_the_shifts": "The blank only adds HfO₂ to HfO₂, which should shift nothing, yet its vacuum step lies 0.21 ± 0.05 V from that of the stack with no layer, for an unknown cause. So the zero of these shifts is unsure by about that much, and those from the blank were mostly more negative than the measured ones. This layer's mean shift is negative from the blank and positive from the stack with no layer, so the calculation doesn't show which way it moves a threshold.", "left_out_of_the_mean_because": "the gap was under 0.2 eV", "r2SCAN": {"vacuum_step_hafnia_less_silica_eV": -4.619, "slab_gap_eV": 0.05, "highest_filled_state_shares": {"O": 0.96, "Si": 0.03, "Hf": 0.01, "Mo": 0.0}, "lowest_empty_state_shares": {"O": 0.36, "Si": 0.0, "Hf": 0.05, "Mo": 0.6}, "threshold_shift_V": 3.109, "largest_force_left_eV_per_angstrom": 0.119, "dopants": {"Mo": {"effective_coordination_number": 4.08, "oxygen_bond_angstrom": 1.81, "share_of_its_oxygens_on_Si": 0.11, "share_of_its_oxygens_on_Hf": 0.61}}, "Si_O_Si_bridges": 44, "oxygens_on_one_Si": 8, "O_O_bonds": 0}, "structure_from_the_learned_potentials": {"cell_angstrom": [10.5, 10.5, 29.0], "elements": "O O O O O O Si O Si Si Si O O O O O Si Si Si O O O O O O Si Si Si O O O Si O O O O Si O O O O Si O O O O Si Si O O Si Si O O Si O O O O O Si Si Si Si O O O Si O O O Si O O Hf O O Hf O Hf O O O Hf O Hf O O O O Hf O Hf Hf Hf Hf O O O O O O Hf O O O Hf O Hf O O O O Hf O O Hf Hf O O O Hf O O Hf O Hf O O O Hf Hf O O O Hf Hf O O O O Hf O O O O O O O O Mo O Mo O Mo O O Mo O O", "tags": "1011100110110100010100100110001000010111100100001000111100111110010101012111221222212211122121112112112221111211222212122112211221112212211122211111111111111111", "positions_angstrom": [[7.808, 2.64, 9.833], [5.072, 6.774, 6.546], [5.852, 5.756, 9.744], [7.992, 4.372, 11.767], [1.106, 8.19, 12.011], [7.881, 7.636, 6.209], [1.552, 8.604, 6.551], [5.79, 8.428, 10.653], [4.26, 5.408, 9.84], [4.148, 9.952, 6.384], [8.206, 0.082, 11.715], [3.726, 6.534, 10.846], [2.979, 3.093, 6.453], [3.56, 2.086, 12.459], [3.766, 5.393, 8.276], [9.77, 1.144, 8.641], [4.413, 2.364, 6.685], [5.644, 8.929, 12.198], [8.202, 1.289, 9.045], [4.018, 3.933, 10.506], [1.189, 4.68, 8.035], [5.832, 3.13, 6.377], [1.815, 0.174, 12.169], [2.469, 7.542, 7.416], [9.342, 5.638, 5.488], [0.891, 6.614, 11.649], [3.378, 0.568, 11.926], [9.357, 4.074, 5.934], [6.7, 7.83, 8.4], [0.802, 9.751, 7.415], [1.068, 6.528, 10.006], [0.252, 5.694, 8.896], [4.373, 0.968, 5.837], [9.897, 6.681, 7.896], [2.63, 5.498, 5.953], [7.954, 6.852, 10.568], [3.447, 0.871, 8.838], [8.254, 1.649, 12.19], [0.672, 9.821, 9.961], [5.958, 2.697, 11.758], [9.882, 6.181, 12.061], [7.42, 2.819, 6.657], [1.883, 1.278, 8.655], [4.516, 4.498, 13.067], [0.444, 3.66, 5.847], [4.423, 2.023, 8.273], [1.805, 4.212, 6.578], [0.62, 0.262, 8.654], [7.045, 9.755, 12.463], [3.784, 10.035, 7.976], [9.432, 7.019, 6.356], [6.34, 7.835, 6.823], [4.427, 9.988, 12.511], [9.625, 4.901, 9.768], [6.542, 7.223, 9.881], [2.87, 7.262, 14.414], [8.34, 2.939, 5.248], [7.462, 1.465, 7.59], [5.311, 7.616, 13.043], [3.746, 0.57, 10.358], [4.488, 3.329, 11.962], [8.82, 5.554, 11.029], [2.965, 8.38, 15.49], [3.541, 6.37, 7.001], [8.438, 3.956, 7.333], [7.9, 0.069, 10.082], [2.795, 9.296, 5.679], [7.51, 2.878, 11.412], [5.598, 9.187, 6.259], [9.673, 9.994, 12.07], [0.24, 7.899, 5.812], [0.681, 9.67, 11.568], [7.838, 3.085, 21.733], [6.415, 8.372, 19.795], [2.318, 6.685, 19.67], [10.272, 4.689, 16.674], [7.838, 10.086, 21.734], [4.0, 1.331, 22.23], [0.443, 3.232, 18.551], [1.334, 6.58, 23.326], [7.882, 1.333, 23.691], [10.366, 6.582, 21.932], [10.365, 3.082, 21.934], [7.573, 3.074, 19.614], [2.629, 4.831, 23.702], [1.334, 3.08, 23.326], [1.21, 8.433, 19.831], [8.966, 10.186, 18.156], [0.902, 10.108, 17.997], [7.881, 4.833, 23.689], [6.589, 3.08, 23.32], [3.736, 8.348, 20.014], [9.252, 4.831, 22.218], [2.174, 3.161, 19.71], [4.892, 4.898, 18.542], [7.571, 10.023, 19.616], [0.188, 1.331, 23.746], [6.389, 4.806, 19.962], [6.099, 6.51, 18.082], [5.442, 1.33, 23.752], [5.512, 1.506, 16.372], [7.07, 8.771, 14.916], [1.335, 10.08, 23.326], [0.188, 4.832, 23.748], [2.588, 6.584, 21.744], [1.198, 4.986, 19.859], [3.762, 6.304, 12.856], [3.691, 4.844, 20.149], [4.733, 1.53, 18.305], [10.364, 10.08, 21.935], [1.602, 8.458, 16.478], [3.698, 1.419, 20.113], [5.112, 10.081, 21.939], [6.588, 6.58, 23.319], [2.629, 1.334, 23.703], [5.441, 8.33, 23.751], [4.898, 8.221, 18.185], [9.252, 1.331, 22.218], [3.85, 10.223, 18.189], [2.587, 3.085, 21.743], [7.839, 6.584, 21.733], [7.455, 6.576, 19.64], [9.09, 8.18, 16.588], [2.629, 8.333, 23.7], [4.001, 8.33, 22.229], [8.978, 8.308, 19.991], [10.229, 8.354, 18.357], [5.442, 4.83, 23.751], [7.881, 8.332, 23.688], [1.215, 1.29, 19.82], [2.418, 10.109, 19.644], [10.233, 1.354, 18.4], [0.187, 8.329, 23.748], [5.113, 3.08, 21.939], [3.539, 3.202, 18.161], [6.589, 10.079, 23.32], [9.252, 8.33, 22.218], [10.146, 9.899, 15.06], [6.401, 1.199, 19.428], [0.844, 6.621, 18.138], [5.113, 6.58, 21.937], [4.0, 4.83, 22.23], [2.587, 10.087, 21.744], [8.982, 4.586, 19.932], [8.502, 2.578, 17.78], [4.328, 8.406, 16.313], [3.616, 6.496, 18.155], [8.926, 1.399, 20.089], [8.872, 6.356, 18.242], [6.16, 3.307, 17.966], [10.281, 5.079, 18.301], [0.73, 1.441, 16.456], [7.133, 2.322, 16.382], [6.629, 9.451, 17.538], [7.898, 9.442, 16.179], [1.884, 5.714, 12.481], [7.196, 3.511, 15.219], [1.078, 10.266, 15.908], [2.6, 10.004, 14.935], [8.036, 0.839, 15.767]]}, "structure_after_r2SCAN": {"cell_angstrom": [10.5, 10.5, 29.0], "elements": "O O O O O O Si O Si Si Si O O O O O Si Si Si O O O O O O Si Si Si O O O Si O O O O Si O O O O Si O O O O Si Si O O Si Si O O Si O O O O O Si Si Si Si O O O Si O O O Si O O Hf O O Hf O Hf O O O Hf O Hf O O O O Hf O Hf Hf Hf Hf O O O O O O Hf O O O Hf O Hf O O O O Hf O O Hf Hf O O O Hf O O Hf O Hf O O O Hf Hf O O O Hf Hf O O O O Hf O O O O O O O O Mo O Mo O Mo O O Mo O O", "tags": "1011100110110100010100100110001000010111100100001000111100111110010101012111221222212211122121112112112221111211222212122112211221112212211122211111111111111111", "positions_angstrom": [[7.824, 2.641, 9.842], [5.072, 6.774, 6.546], [5.857, 5.77, 9.769], [8.006, 4.381, 11.785], [1.094, 8.216, 12.026], [7.881, 7.636, 6.209], [1.552, 8.604, 6.551], [5.828, 8.428, 10.691], [4.268, 5.414, 9.831], [4.148, 9.952, 6.384], [8.236, 0.107, 11.741], [3.745, 6.523, 10.88], [2.979, 3.093, 6.453], [3.576, 2.099, 12.464], [3.766, 5.393, 8.276], [9.77, 1.144, 8.641], [4.413, 2.364, 6.685], [5.697, 8.956, 12.222], [8.202, 1.289, 9.045], [4.012, 3.942, 10.5], [1.189, 4.68, 8.035], [5.832, 3.13, 6.377], [1.865, 0.159, 12.228], [2.469, 7.542, 7.416], [9.342, 5.638, 5.488], [0.904, 6.641, 11.666], [3.411, 0.577, 11.925], [9.357, 4.074, 5.934], [6.7, 7.83, 8.4], [0.802, 9.751, 7.415], [1.087, 6.494, 10.036], [0.252, 5.694, 8.896], [4.373, 0.968, 5.837], [9.897, 6.681, 7.896], [2.63, 5.498, 5.953], [7.971, 6.856, 10.584], [3.447, 0.871, 8.838], [8.248, 1.673, 12.221], [0.683, 9.853, 9.988], [5.968, 2.709, 11.745], [9.908, 6.163, 12.073], [7.42, 2.819, 6.657], [1.883, 1.278, 8.655], [4.542, 4.509, 13.048], [0.444, 3.66, 5.847], [4.423, 2.023, 8.273], [1.805, 4.212, 6.578], [0.62, 0.262, 8.654], [7.108, 9.75, 12.526], [3.784, 10.035, 7.976], [9.432, 7.019, 6.356], [6.34, 7.835, 6.823], [4.486, 10.029, 12.526], [9.629, 4.902, 9.777], [6.564, 7.231, 9.882], [3.216, 7.045, 14.74], [8.34, 2.939, 5.248], [7.462, 1.465, 7.59], [5.346, 7.675, 13.116], [3.753, 0.571, 10.362], [4.499, 3.335, 11.937], [8.836, 5.557, 11.033], [3.425, 8.2, 15.746], [3.541, 6.37, 7.001], [8.438, 3.956, 7.333], [7.915, 0.083, 10.119], [2.795, 9.296, 5.679], [7.521, 2.89, 11.408], [5.598, 9.187, 6.259], [9.713, 10.056, 12.127], [0.24, 7.899, 5.812], [0.703, 9.707, 11.586], [8.163, 2.979, 22.138], [6.717, 8.317, 20.18], [2.685, 6.531, 20.046], [10.194, 4.594, 17.223], [8.162, 9.98, 22.139], [4.324, 1.226, 22.636], [0.892, 3.12, 18.85], [1.659, 6.475, 23.731], [8.206, 1.228, 24.096], [10.691, 6.477, 22.337], [10.69, 2.976, 22.339], [7.921, 2.903, 19.992], [2.953, 4.725, 24.107], [1.659, 2.975, 23.731], [1.536, 8.252, 20.252], [9.367, 10.034, 18.553], [1.295, 9.906, 18.387], [8.206, 4.727, 24.094], [6.913, 2.974, 23.725], [4.058, 8.221, 20.408], [9.576, 4.726, 22.623], [2.55, 3.018, 20.099], [5.286, 4.775, 18.922], [7.952, 9.933, 20.0], [0.513, 1.225, 24.151], [6.77, 4.702, 20.349], [6.484, 6.4, 18.462], [5.767, 1.224, 24.156], [5.902, 1.32, 16.801], [7.56, 8.62, 15.205], [1.659, 9.974, 23.731], [0.512, 4.726, 24.153], [2.913, 6.478, 22.149], [1.566, 4.835, 20.343], [3.824, 6.314, 12.882], [4.074, 4.74, 20.54], [5.094, 1.408, 18.697], [10.689, 9.975, 22.34], [2.178, 8.32, 16.88], [4.03, 1.291, 20.509], [5.437, 9.975, 22.344], [6.913, 6.474, 23.724], [2.954, 1.228, 24.108], [5.766, 8.224, 24.156], [5.249, 8.114, 18.478], [9.576, 1.226, 22.624], [4.214, 10.08, 18.574], [2.911, 2.98, 22.148], [8.164, 6.479, 22.138], [7.719, 6.546, 20.076], [9.487, 7.977, 16.991], [2.954, 8.227, 24.105], [4.326, 8.225, 22.634], [9.297, 8.327, 20.49], [10.537, 8.177, 18.821], [5.766, 4.725, 24.156], [8.205, 8.226, 24.093], [1.562, 1.153, 20.185], [2.756, 9.942, 20.021], [10.649, 1.204, 18.708], [0.512, 8.224, 24.153], [5.437, 2.975, 22.344], [3.919, 3.076, 18.571], [6.913, 9.974, 23.726], [9.577, 8.225, 22.623], [10.594, 9.706, 15.54], [6.725, 1.082, 19.866], [1.219, 6.422, 18.496], [5.438, 6.474, 22.342], [4.324, 4.725, 22.635], [2.911, 9.981, 22.149], [9.375, 4.374, 20.28], [8.852, 2.344, 18.183], [4.799, 8.245, 16.588], [4.002, 6.378, 18.536], [9.274, 1.275, 20.491], [9.331, 6.422, 18.956], [6.527, 3.161, 18.367], [10.617, 4.921, 18.803], [1.237, 1.263, 16.891], [7.532, 2.107, 16.754], [7.05, 9.285, 17.874], [8.342, 9.254, 16.515], [1.911, 5.838, 12.601], [7.574, 3.315, 15.617], [1.571, 10.073, 16.309], [3.012, 9.812, 15.214], [8.452, 0.666, 16.108]]}, "run_times": ["melt and quench of 2 cells with the learned potential PET-MAD, 64 runs (160 atoms): 2,015 to 5,347 s each on 4 vCPUs (AMD EPYC, Intel Xeon).", "r²SCAN relaxation, 128 runs (160 atoms): 120 to 696 s each on 16 vCPUs (AMD EPYC, Intel Xeon).", "HSE06 single point, 4 runs (160 atoms): 704 to 788 s each on 16 vCPUs (AMD EPYC, Intel Xeon)."]}